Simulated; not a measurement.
{"property": "formation energy and charge levels of a defect in a 2D semiconductor or insulator", "host": "monolayer WS₂ (2H) under 4% biaxial tension", "formula": "WS2", "defect": "Zr on a site of W", "symbol": "Zr_W", "series": ["Atoms on a site of W, in monolayer WS₂ under 4% biaxial tension, with what is put in changing", "Zr_W in monolayer WS₂, with the biaxial strain changing"], "method": "Plane-wave PAW DFT in our DFT code, on a free-standing monolayer that repeats only in its plane, with no symmetry and no vibrations. r²SCAN+rVV10 made 56 rough relaxations in a cell of 48 sites at one k-point, from different sites, remade bonds, random moves and net spins, and from the lowest neutral shapes among 120 relaxations in a learned potential. The search had no starts from the learned potential PET-MAD. In 3,051 other cases its starts gave a neutral form over 0.1 eV (4% of a typical gap) below the other first starts' in 1.0%, and such a form of another defect in 2.4%. That test covered only neutral states. r²SCAN+rVV10 relaxed the lowest few at each charge in the main cell of 108 sites at Γ, and HSE06, which has no dispersion here, relaxed the lowest few of those, and each charge's shape at the next. r²SCAN+rVV10 also tried HSE06's lowest. rev-vdW-DF2 relaxed only r²SCAN+rVV10's lowest, or failing that HSE06's. Each of these three functionals has its own lattice, which is strained and held. Forces were brought under 0.025 eV/Å. The charges from −2 to +2 were tried. The screened hybrid is a single point on HSE06's structure. It is r²SCAN with a share of exact exchange that follows the sheet's calculated screening, from 6% at short range to 100% at long range. Spin–orbit coupling is only in the values that name it, which are single points with any moment along the normal. Each listed charge's lowest state in the main cell was tested by our DFT code's search for lower electronic states. A charged cell is corrected to a lone defect by our own form of the dielectric-slab correction (after Komsa and others, Phys. Rev. X 4, 031044), with r²SCAN+rVV10's static polarisabilities and the far atoms' potentials.", "lab_check_and_known_error": "This kind missed its lab check for levels, sites and ionisation energies, and passed it for the type of doping. The levels were measured by tunnelling in Mo and W dichalcogenides on substrates, while these sheets are free, and are themselves uncertain by 0.1 to 0.35 eV. With spin–orbit shifts added, HSE06's one-electron levels missed 21 measured depths by 0.30 eV on average (14% of the gap, against a mark of 10%), mostly by being shallower, and ordered 87% of clearly different pairs rightly. Its charge transition levels missed 12 by 0.29 eV (15%), the screened hybrid's by 0.27 (14%), and both ordered only 55% rightly. HSE06 had the measured type of doping in 24 of 26 cases, and the site, shape or spin in 10 of 14, some of them measured on thicker crystals, and two hosts' ionisation energies missed by 3% on average. Before doubtful measurements were set aside those were 25 of 29, 10 of 15 and, for three hosts, 6%. No formation energy was checked against a measurement. In r²SCAN+rVV10, and mostly in Mo and W dichalcogenides, a cell about twice as large moved formation energies and levels by 0.02 eV on average (under 1% of the mean energy or gap), though a shallow carrier's can move by 0.2. In that functional VASP repeated 49 formation energies to 0.02 eV on average (0.7% of their mean size), and 99 levels to under 0.01 eV (0.3% of the gap). In 59 cases from across this kind, a search with three times the starts found an HSE06 state that was over 0.1 eV lower (4% of a typical gap) at 10 of 195 charges, by up to 0.85 eV, though at none in a Mo or W dichalcogenide.", "definitions": "A defect counts as named while its guests stay near their sites and no other atom leaves its own by most of a bond. Other defects of the same atoms, such as swaps, weren't searched in full. Charge transition levels are thermodynamic, between the lowest shapes and spins found at each charge, and include the weakly screened energy of charging a sheet in vacuum. Of the band gaps, only the screened hybrid's and G₀W₀'s have that energy too, so a level just beyond another method's edge (a negative depth) can be inside a free sheet's gap. The screened hybrid's depths can be a few tenths of an eV too large, as its gap is mostly wider than G₀W₀'s and lacks spin–orbit coupling. A substrate or a dielectric would narrow the gap, and make donors and acceptors shallower. A carrier spreads over the cell if its mean weight on the outer half of the atoms is over 60% of that on all. A charge that is only such a carrier isn't counted, and a method that doesn't hold a charge has no value for its levels. A defect that is positive at mid-gap acts as a donor, and one that is negative as an acceptor, while a neutral one may still be a deep trap. There two charges are given where a level lies within 0.1 eV, and a neutral defect's spread carrier counts as given up. The screening length is 2π times the in-plane polarisability. One-electron levels are Kohn–Sham eigenvalues above that method's valence band, aligned by the far atoms with no charge correction. They're among the ten bands on either side of the last filled one, less those that spread over the cell. Without spin or spin–orbit coupling each holds two electrons. HSE06's solid reservoirs have r²SCAN+rVV10's cells, which are scaled to its own minimum unless they hold layers, chains or molecules. In a limit that is rich in one of the host's elements, the monolayer sets the other's, and no further compound is considered. A method in which the monolayer is unstable against its elements has no such limits. Heights count from the bent sheet, and nearest atoms are in Å from the defect's middle, with z along the normal. Moments are Hirshfeld's. A small v is a vacancy.", "notes": ["At the charge +2, r²SCAN+rVV10 didn't hold a further hole at the defect.", "At the charge +1, r²SCAN+rVV10 didn't hold a further hole at the defect."], "host_values": {"lattice_constants_Å": {"HSE06": [3.285], "r²SCAN+rVV10": [3.297], "rev-vdW-DF2": [3.3]}, "bonds_in_HSE06_Å": {"W–S": [2.43]}, "band_gap_eV": {"HSE06": 1.38, "screened hybrid": 1.91, "r²SCAN+rVV10": 1.02, "rev-vdW-DF2": 1.01, "r²SCAN+rVV10 with spin–orbit coupling": 0.99}, "valence_band_from_the_vacuum_eV": {"HSE06": -5.89, "screened hybrid": -6.17, "r²SCAN+rVV10": -5.69, "rev-vdW-DF2": -5.74, "r²SCAN+rVV10 with spin–orbit coupling": -5.67}, "static_screening_length_in_r²SCAN+rVV10_Å": 41.2, "formation_energy_eV_per_formula_unit": {"HSE06": -2.58, "r²SCAN+rVV10": -2.39, "rev-vdW-DF2": -2.34}}, "formation_energy_when_neutral_eV": {"from hcp Zr and bcc W": {"HSE06": -1.8, "r²SCAN+rVV10": -2.08, "rev-vdW-DF2": -1.76}, "on the two limits": "They are lower bounds, since a guest's own compounds with the host's elements may form first, which can raise them by several eV.", "W-rich, with Zr from hcp Zr": {"HSE06": -1.8, "r²SCAN+rVV10": -2.08, "rev-vdW-DF2": -1.76}, "S-rich, with Zr from hcp Zr": {"HSE06": -4.38, "r²SCAN+rVV10": -4.48, "rev-vdW-DF2": -4.1}}, "charge_with_the_Fermi_level_at_mid_gap": {"HSE06": "0 or -1", "screened hybrid": "0 or -1", "r²SCAN+rVV10": "0 or -1", "rev-vdW-DF2": "0 or -1"}, "charges_stable_within_the_gap": {"HSE06": [0, -1], "screened hybrid": [0, -1]}, "charge_transition_levels": [{"transition": "(0/-1)", "from_the_vacuum_eV": {"HSE06": -5.21, "screened hybrid": -5.21, "r²SCAN+rVV10": -5.12, "rev-vdW-DF2": -5.16, "r²SCAN+rVV10 with spin–orbit coupling": -5.11}, "above_the_valence_band_eV": {"HSE06": 0.68, "screened hybrid": 0.96, "r²SCAN+rVV10": 0.57, "rev-vdW-DF2": 0.58, "r²SCAN+rVV10 with spin–orbit coupling": 0.56}, "below_the_conduction_band_eV": {"HSE06": 0.7, "screened hybrid": 0.95, "r²SCAN+rVV10": 0.45, "rev-vdW-DF2": 0.43, "r²SCAN+rVV10 with spin–orbit coupling": 0.42}}, {"transition": "(-1/-2)", "from_the_vacuum_eV": {"HSE06": -4.22, "screened hybrid": -4.21, "r²SCAN+rVV10": -4.17, "rev-vdW-DF2": -4.23, "r²SCAN+rVV10 with spin–orbit coupling": -4.17}, "above_the_valence_band_eV": {"HSE06": 1.67, "screened hybrid": 1.95, "r²SCAN+rVV10": 1.52, "rev-vdW-DF2": 1.51, "r²SCAN+rVV10 with spin–orbit coupling": 1.51}, "below_the_conduction_band_eV": {"HSE06": -0.29, "screened hybrid": -0.05, "r²SCAN+rVV10": -0.5, "rev-vdW-DF2": -0.5, "r²SCAN+rVV10 with spin–orbit coupling": -0.52}}], "agreement_of_the_methods": "HSE06, r²SCAN+rVV10 and rev-vdW-DF2 agree on the sign of the formation energy from the elements, and span 0.32 eV, or 15% of the largest. HSE06, screened hybrid, r²SCAN+rVV10 and rev-vdW-DF2 agree on its charge at mid-gap, though a level lies close to there. From the vacuum, the 4 functionals' (0/-1) levels span 0.09 eV, or 7% of HSE06's gap. From the vacuum, the 4 functionals' (-1/-2) levels span 0.06 eV, or 4% of HSE06's gap.", "states": [{"charge": 0, "method": "HSE06", "net_spin_μB": 0, "structure": "One Zr lies on a site of W, with 6 S at 2.56 Å and 6 W at 3.37 Å.", "Bader_charges_e": ["Zr +1.96"], "one_electron_levels_in_the_gap_eV": {"HSE06": ["0.45: empty, 50% on W, 39% on S, 10% on Zr"], "r²SCAN+rVV10 with spin–orbit coupling": ["0.22 (×2): empty"]}, "nearest_atoms": ["Zr 0.00 0.00 0.01", "S -1.78 -1.03 -1.51", "S 0.00 2.06 -1.51", "S 1.78 -1.03 -1.51", "S 0.00 2.06 1.53", "S 1.79 -1.03 1.53", "S -1.79 -1.03 1.53", "W 1.71 -2.90 0.01", "W 3.36 -0.03 0.01", "W 1.65 2.93 0.01", "W -3.37 -0.04 0.01", "W -1.71 -2.90 0.01", "W -1.65 2.93 0.01"], "next_states_found": [{"higher_by_eV": {"HSE06": 0.31}, "net_spin_μB": 2, "structure": "One Zr lies on a site of W, with 6 S at 2.56 Å and 6 W at 3.34 (×2), 3.37 (×2) and 3.40 (×2) Å."}]}, {"charge": -1, "method": "HSE06", "net_spin_μB": 1, "structure": "One Zr lies on a site of W, with 6 S at 2.56 Å and 6 W at 3.36 Å.", "largest_moments_μB": ["Zr 0.12", "W 0.11", "W 0.10", "W 0.10", "W 0.10", "W 0.10", "W 0.10"], "Bader_charges_e": ["Zr +1.95"], "one_electron_levels_in_the_gap_eV": {"HSE06": ["0.20: up, filled, 51% on W, 40% on S, 9% on Zr", "0.71: down, empty, 50% on W, 39% on S, 10% on Zr"], "r²SCAN+rVV10 with spin–orbit coupling": ["0.20: filled", "0.41: empty"]}, "charge_correction_eV": 0.73, "nearest_atoms": ["Zr 0.00 0.00 0.00", "S 0.00 2.05 1.53", "S -1.78 -1.02 1.53", "S 1.77 -1.02 1.53", "S 1.77 -1.02 -1.54", "S 0.00 2.05 -1.54", "S -1.78 -1.02 -1.54", "W 1.70 -2.89 0.00", "W 1.66 2.92 0.00", "W -1.70 -2.89 0.00", "W -1.66 2.92 0.00", "W 3.36 -0.02 0.00", "W -3.36 -0.02 0.00"]}, {"charge": -2, "method": "HSE06", "net_spin_μB": 0, "structure": "One Zr lies on a site of W, with 6 S at 2.56 Å and 6 W at 3.35 Å.", "Bader_charges_e": ["Zr +1.94"], "one_electron_levels_in_the_gap_eV": {"HSE06": ["0.45: filled, 50% on W, 40% on S, 10% on Zr"], "r²SCAN+rVV10 with spin–orbit coupling": ["0.05 (×2): filled", "0.42 (×2): filled"]}, "charge_correction_eV": 2.93, "nearest_atoms": ["Zr 0.00 0.00 0.00", "S 0.00 2.03 1.55", "S -1.76 -1.01 1.55", "S 0.00 2.03 -1.55", "S 1.76 -1.01 1.55", "S 1.76 -1.01 -1.55", "S -1.76 -1.01 -1.55", "W 1.68 -2.89 0.00", "W 1.66 2.90 0.00", "W -3.35 -0.01 0.00", "W -1.66 2.90 0.00", "W 3.35 -0.01 0.00", "W -1.68 -2.89 0.00"]}], "run_times": ["r²SCAN+rVV10 single point in our DFT code (48 atoms): 14 s on 4 vCPUs (AMD EPYC).", "r²SCAN+rVV10 rough relaxations of the search, up to eight in turn, in our DFT code, 15 runs (48 atoms): 45 to 1,264 s each on 4 vCPUs (AMD EPYC 9755).", "relaxations with a learned potential, and not DFT (48 atoms): 2 s on one shared H100.", "r²SCAN+rVV10 single point in our DFT code, 5 runs (108 atoms): 31 to 101 s each on 16 vCPUs (AMD EPYC, AMD EPYC 9755, Intel Xeon, Intel Xeon 6975P-C).", "r²SCAN+rVV10 relaxation in our DFT code, 6 runs (108 atoms): 64 to 226 s each on 16 vCPUs (AMD EPYC 9755, Intel Xeon 6975P-C).", "HSE06 single point in our DFT code (108 atoms): 100 s on 16 vCPUs (AMD EPYC).", "HSE06 relaxation in our DFT code, 4 runs (108 atoms): 14 to 27 s each on one H100.", "HSE06 search for a lower electronic state in our DFT code, 3 runs (108 atoms): 30 to 60 s each on one H100.", "r²SCAN+rVV10 search for a lower electronic state in our DFT code, 3 runs (108 atoms): 349 to 512 s each on 16 vCPUs (AMD EPYC 9755).", "screened hybrid single point in our DFT code (108 atoms): 735 s on 16 vCPUs (AMD EPYC).", "screened hybrid single point with a search for a lower electronic state in our DFT code, 3 runs (108 atoms): 35 to 72 s each on one H100.", "rev-vdW-DF2 single point in our DFT code (108 atoms): 43 s on 16 vCPUs (Intel Xeon).", "rev-vdW-DF2 relaxation with a search for a lower electronic state in our DFT code, 3 runs (108 atoms): 78 to 221 s each on 16 vCPUs (AMD EPYC 9755).", "r²SCAN+rVV10 spin–orbit single point in our DFT code (108 atoms): 14 s on one H100.", "r²SCAN+rVV10 spin–orbit single point with a search for a lower electronic state in our DFT code, 3 runs (108 atoms): 19 to 36 s each on one H100."]}